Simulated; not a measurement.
{"series": "The intrinsic stacking fault on (1 1 1) in fcc Al(1−x)Cu(x)", "what_changes": "the composition", "about": "These values are gathered from the members' own records, and the series may have further members that aren't given here. A pair of members is compared in the methods that have both. The methods disagree on it if two put it in opposite orders, each by more than any stated margin, and it's otherwise too close to tell if one is within that margin. Signs are counted likewise. A percentage is null where the mean size is within the margin. Agreement between methods doesn't show that they're right.", "quantities": [{"quantity": "the fault's energy, in mJ/m²", "methods_and_checks": ["r²SCAN relaxed a member in the DFT code, with plane waves and PAW, and any other functional is a single point on that structure, scaled to its own volume but for HSE06 and TASK. The changes from the pure host missed their check against six measured alloys, of Cu, Ag, Ni and Ge. All fell, as measured, but five fell too far, and the median error was 91% (19 mJ/m²). In Cu that can take the energy below zero, where the measured ones stay positive. The one semiconductor was GeSi, whose measured change is within its own error. Real alloys needn't be random."], "members": [{"member": "x = 0", "r2SCAN": 160.0, "PBEsol": 127.0, "RPBE": 118.0}, {"member": "x = 0.083", "note": "Its 3 quasirandom cells span 0.3 mJ/m².", "r2SCAN": 194.0, "PBEsol": 166.0, "RPBE": 154.0}], "agreement": {"margin": 3.0, "all methods": {"on_each_member's_sign": {"agree": 2, "disagree": 0}, "on_each_pair's_order": {"agree": 1, "disagree": 0}}, "PBEsol against r2SCAN": {"on_each_member's_sign": {"agree": 2, "disagree": 0}, "on_each_pair's_order": {"agree": 1, "disagree": 0}, "mean_difference": -30.5, "mean_absolute_difference_as_percent_of_the_mean_size": 17.2, "mean_absolute_difference_in_changes_between_members_as_percent_of_their_mean_size": 14.7}, "RPBE against r2SCAN": {"on_each_member's_sign": {"agree": 2, "disagree": 0}, "on_each_pair's_order": {"agree": 1, "disagree": 0}, "mean_difference": -41.0, "mean_absolute_difference_as_percent_of_the_mean_size": 23.2, "mean_absolute_difference_in_changes_between_members_as_percent_of_their_mean_size": 5.9}}}]}